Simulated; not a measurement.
{"formula": "Zr5Ge2As2", "space_group": "Cmce", "property": "relaxed structure and formation energy", "method": {"name": "r²SCAN", "program": "dft", "known_error": "On compounds other than oxides and halides in our tests, it missed measured formation enthalpies by 0.06 eV per atom and volumes by 1.6% on average. Its competing phases and elements may have used any of our builds. Put on one zero, their energies agreed within 0.13 meV per atom in nine of ten, but about one magnetic run in fifty ended in another state."}, "notes": ["A learned potential took the relaxation's first steps, and DFT finished it. No distortion of lower symmetry was looked for, except any that an order of spins or orbitals brings, so the crystal may be unstable against one.", "The hull is built from a list of measured and predicted phases of these elements, in the same method. Most of those were relaxed by a learned potential and then loosely by DFT, which in a few left the potential's cell as it was.", "In our tests the cohesive energies of 22 transition metals missed by 0.4 eV per atom on average, and a compound carries its elements' errors in proportion.", "The states at the Fermi level are averaged over about 0.1 eV.", "A label such as Zr1 counts that element's sites, in the structure's order.", "The formation energy is relative to ω-Zr (lower in r²SCAN than its usual form), diamond Ge and black As (not its usual form).", "Our list of phases has no other structure of this formula, so none was compared."], "structure": {"cell": {"a": 13.665, "b": 7.2, "c": 7.145}, "sites": [["Zr", "4a", 0, 0, 0], ["Zr", "16g", 0.1371, 0.1642, 0.3357], ["Ge", "8f", 0, 0.1313, 0.6305], ["As", "8d", 0.2013, 0, 0]], "relaxed_in": "r²SCAN", "before_relaxation": {"source": "a calculated one from the Alexandria database", "space_group": "Cmce", "cell": {"a": 13.736, "b": 7.221, "c": 7.167}, "sites": [["Zr", "4a", 0, 0, 0], ["Zr", "16g", 0.1372, 0.1644, 0.3357], ["Ge", "8f", 0, 0.1315, 0.6308], ["As", "8d", 0.2015, 0, 0]]}}, "values": {"formation_energy_eV_per_atom": -1.104, "energy_above_hull_meV_per_atom": 0, "cohesive_energy_eV_per_atom": 5.77, "band_gap_eV": 0.0, "states_at_fermi_level_per_eV_per_atom": 0.29, "unenhanced_sommerfeld_coefficient_mJ_per_K2_per_mol_of_atoms": 0.68, "density_g_per_cm3": 7.1, "volume_Å3_per_atom": 19.53, "magnetic_order": "none", "dimensions_of_bonding": 3, "is_polar": false, "nearest_neighbours_Å": {"Ge–Ge": 2.66, "Zr–As": 2.75}, "neighbours": {"Zr1": "2 As at 2.75 Å, 4 Ge (2 at 2.80 and 2 at 2.81 Å) and 8 Zr (4 at 3.26 and 4 at 3.28 Å)", "Zr2": "3 As (1 at 2.77, 1 at 2.81 and 1 at 2.83 Å), 3 Ge (1 at 2.80, 1 at 2.83 and 1 at 2.84 Å) and 9 Zr (4 at 3.26 to 3.33 and 5 at 3.75 to 3.80 Å)", "Ge": "1 Ge at 2.66 Å and 8 Zr at 2.80 to 2.84 Å", "As": "7 Zr at 2.75 to 2.83 Å"}, "lowest_mixture_of_other_formulas": [{"formula": "Zr5Ge4", "space_group": "P4_12_12", "share_of_atoms": 0.5, "formation_energy_eV_per_atom": -0.921, "structure_is_from": "the Materials Project"}, {"formula": "Zr3As2", "space_group": "Pnma", "share_of_atoms": 0.278, "formation_energy_eV_per_atom": -1.201, "structure_is_from": "the Materials Project"}, {"formula": "ZrAs", "space_group": "P6_3/mmc", "share_of_atoms": 0.222, "formation_energy_eV_per_atom": -1.332, "structure_is_from": "the Materials Project"}], "energy_above_that_mixture_meV_per_atom": -14}, "notes_on_the_results": {"notes": ["Through its 2 As, Zr1 shares corners with 12 Zr (Zr–As–Zr 72 to 143°). Through its 3 As, Zr2 shares edges with 2 Zr, and corners with 14 Zr (Zr–As–Zr 72 to 144°). That count leaves out Ge.", "The relaxed crystal is itself among the listed phases, one from Alexandria.", "No lower state came from starting with parallel spins.", "It has no gap, as the valence and conduction bands overlap, by at least 0.39 eV."]}, "run_times": {"relaxation_and_ground_state": ["The learned potential PET-MAD, first guess at the structure, which DFT may not use (18 atoms): 12 s on 4 vCPUs (Intel Xeon).", "r²SCAN single point, 5 runs (18 atoms): from 12 s (96 k-points, light settings) to 50 s (36 k-points, spin-polarised) on 4 vCPUs, summing to 2.5 min.", "r²SCAN relaxation (18 atoms, 120 k-points, 6 steps): 72 s on 4 vCPUs (Intel Xeon Platinum 8375C).", "r²SCAN single point with band energies (18 atoms, 128 k-points, bands at 127 k-points): 3 s on one H100 GPU.", "r²SCAN single point with band energies (18 atoms, 128 k-points, bands at 376 k-points): 39 s on 16 vCPUs (AMD EPYC).", "r²SCAN single point with band energies, 2 runs (18 atoms, 128 k-points): 28 s (bands at 34 k-points) and 47 s (bands at 42 k-points) on 4 vCPUs (Intel Xeon 6975P-C).", "Together these used 31 vCPU-minutes and 3 s of an H100."]}}